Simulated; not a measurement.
{"subject": "A step of wet etching: the Si–Si bond of SiF₃–SiH₃, attacked in water by OH⁻, with 3 further water molecules", "context": "The cluster is a free molecule that stands for one site of silicon, with no lattice to hold it. The etchant is met in TMAH, KOH and ammonia baths. Clusters and etchants are crossed systematically, so this needn't be a workable etch, and one step's rate isn't a film's etch rate.", "cluster_smiles": "F[Si:1](F)(F)[SiH3:2]", "etchant_smiles": "[OH-:3]", "numbered_atoms": "1 is the centre, 2 leaves it, and 3 or an atom like it attacks. Protons on N, O, S and halogens are free to move, so the names are of the starting forms.", "total_charge": -1, "method": {"search": "A learned potential (OrbMol-v2), with a correction for the solvent that we fitted to DFT, searched at random for the complexes, intermediates and saddles, with protons passing directly or by way of the other molecules. It kept only paths on which the named etchant breaks the named bond, though a water may bind the centre too, and which leave the cluster's other bonds whole. So an attack by another of the molecules, on another bond or on a capping group may be faster. Most of that search ran on a quicker network that we taught to copy the potential, which then refined the lowest. All structures are closed shells, so no path by way of radicals, or of the solid's own electrons and holes, was searched.", "structures_and_vibrations": "B3LYP-D4 in PySCF, in a C-PCM continuum of water with SMD's radii (but at least 2 Å for metals), then converged the lowest candidates, followed each saddle downhill to both its ends by relaxations in short steps, and gave the vibrations, by differences of its forces. Its basis is def2-SVP on H to F, and def2-TZVP on heavier atoms without the main groups' f functions, with diffuse functions on N, chalcogens and halogens. Every structure, vibration and energy here is from DFT or beyond. ", "energies": "Final energies are single points by PySCF, in the def2-TZVPD basis with density fitting, in SMD's continuum of water at 25 °C, with SMD18's radii for Br and I and at least 2 Å for each metal. Elements past Kr have def2's scalar-relativistic core potentials, and there is no other relativity, no spin–orbit coupling and no counterpoise correction. The second continuum is C-PCM, with 1.2 times the van der Waals radii (1.32 Å for H, and at least 2.4 Å for metals) and no surface tensions. The values in a vacuum are on the same structures. There most ions with two or more negative charges don't bind their last electrons, which only the basis holds in. CCSD(T) is a composite estimate of its basis limit in a vacuum, with ωB97M-V's solvation energy added: Hartree–Fock in quadruple zeta, MP2's correlation extrapolated from triple and quadruple zeta (both by PySCF), and Psi4's DLPNO-CCSD(T) less its local MP2 in triple zeta, with its normal cut-offs, but for a tight one on pairs and looser ones on triples. The bases are jun-cc-pV(n+d)Z for H, B to F and Al to Cl, cc-pwCVnZ for the d block, and aug-cc-pwCVnZ less its highest diffuse shell for the heavier p block, with core potentials from Cu on. The d block's outer cores and the heavier p block's d shells are correlated, and other cores are frozen. On 14 small reactions of ours, the local approximation was 0.014 eV (0.6% of their mean size) from canonical CCSD(T) on average, and at most 0.04 eV (3%), and bound every complex a little too weakly.", "charges_and_bond_orders": "Charges, Wiberg's bond orders (both in intrinsic atomic orbitals) and frontier levels are ωB97M-V's in SMD. Atoms are numbered by their lines in that point's own structure, and angles are in degrees.", "free_energies": "A free energy adds to each method's energy the zero-point and thermal terms of a rigid rotor and harmonic oscillator, with Grimme's free-rotor entropy for soft modes, at 1 mol/L. Each state is the lowest arrangement that was found for it, with no symmetry number or entropy of conformers, so values are for one bond. Changes of conformer and of hydrogen bonds, the moves of protons away from an intermediate's centre or within the reactants' and products' complexes, and a metal's uptake of water are all taken to be fast.", "barriers_and_rates": "The barrier is the largest rise in free energy along the path, from the separate reactants, their complex, or any intermediate that is reached before that rise's top. B3LYP-D4, with estimated thermal terms, judges which minima off the path are so reached. But where such a minimum seemed deep enough to raise the barrier, and its way in lay within about 30 kJ/mol of that top, ωB97M-V at 25 °C settles it for all methods. Every method's barrier is along the path that is lowest by ωB97M-V, which needn't be its own lowest. Rates are Eyring's, with no tunnelling or recrossing. The continuum is that of pure water at 25 °C at every temperature, which is a rough stand-in for a hot or concentrated bath, and its own entropy is counted in the energy. Bringing molecules together costs a gas's entropy here, so a barrier from the separate reactants probably grows too fast with temperature, by roughly 15 kJ/mol in 100 K, and these rates give no reliable activation energy."}, "known_errors": "These calculations missed their check against measurements, in every method. On 31 measured rates of molecules in water, ωB97M-V's barriers are 13 kJ/mol (17%) off on average, which is over a hundredfold in rate. It orders 49 of 53 clearly different pairs of molecules' rates rightly, but its differences are about as far off as the measured ones are large. Against 19 etch rates of Si, Ge and their compounds, each taken as one site's barrier, it's 27 kJ/mol (30%) off, and orders only 16 of 21 clear pairs rightly, so it doesn't predict selectivities. Its 22 activation energies are 30 kJ/mol (51%) too low on average. No molecule tested an oxidation, fluoride's attack on Si, or any bond of Si or Ge but Si–O, and nothing tested HfO₂, ZrO₂, a low-k film or any III–V compound but AlN. For Si–Si and Si–H bonds, ωB97M-V's barriers are 4 kJ/mol (5%) off on average against five etch rates of silicon, in baths with no oxidant. Water's own path also runs in such a bath, so a barrier above water's doesn't mean that this etchant slows the step. In our own tests, three new searches in place of the one, with an earlier and less thorough way of following them up, moved 102 barriers by 4 kJ/mol (6%) on average, 13 of them by over 10, and by at most 26. Converging and vibrating the structures again in a triple-zeta basis on every atom moved 21 smaller cases' barriers by 1.2 kJ/mol (1.4%) on average, and by at most 4. The forces leave out the grid's response. Adding it, on a finer grid, moved 34 structures' free energies by 0.3 kJ/mol on average (0.4% of a typical barrier), and by at most 3.", "separate_reactants": {"about": "The zero of every level is the cluster alone at 1 mol/L, and the etchant together with its waters at 1 mol/L, each in the continuum.", "cluster": {"centre": "Si2", "centre's_charge": 1.7, "centre's_neighbours": [{"atoms": "Si2–Si5", "group": "SiH₃, which leaves", "length_ang": 2.333, "bond_order": 0.93, "charge": 0.36}, {"atoms": "Si2–F1", "group": "F", "length_ang": 1.603, "bond_order": 0.65, "charge": -0.58, "hydrogen_bonds_accepted": 0, "angle_from_the_leaving_atom": 114}, {"atoms": "Si2–F3", "group": "F", "length_ang": 1.603, "bond_order": 0.65, "charge": -0.58, "hydrogen_bonds_accepted": 0, "angle_from_the_leaving_atom": 114}, {"atoms": "Si2–F4", "group": "F", "length_ang": 1.603, "bond_order": 0.65, "charge": -0.58, "hydrogen_bonds_accepted": 0, "angle_from_the_leaving_atom": 114}], "highest_filled_eV": -11.341, "lowest_empty_eV": 0.839}, "etchant_with_its_waters": {"molecules": "OH⁻ + 3 H₂O", "highest_filled_eV": -9.85}}, "mechanism": "associative: the centre takes a new group, and the bond breaks afterwards", "lowest_path_found": [{"point": "the reactants' complex", "molecules": "Si₂H₃F₃ + OH⁻ + 3 H₂O", "free_energy_at_25_C_kJ_per_mol": {"ωB97M-V": 38.8, "PBE0-D3(BJ)": 43.4, "r²SCAN-D4": 36.3, "LC-ωPBE-D3(BJ)": 44.6, "CCSD(T)": 44.5, "ωB97M-V in C-PCM": 41.7}, "energy_without_thermal_terms_by_ωB97M-V_kJ_per_mol": -22.0, "centre": "Si2", "centre's_charge": 1.66, "centre's_neighbours": [{"atoms": "Si2–Si5", "group": "SiH₃, which leaves", "length_ang": 2.327, "bond_order": 0.93, "charge": 0.35}, {"atoms": "Si2–F1", "group": "F", "length_ang": 1.624, "bond_order": 0.61, "charge": -0.59, "hydrogen_bonds_accepted": 0, "angle_from_the_leaving_atom": 107}, {"atoms": "Si2–F3", "group": "F", "length_ang": 1.608, "bond_order": 0.64, "charge": -0.58, "hydrogen_bonds_accepted": 0, "angle_from_the_leaving_atom": 119}, {"atoms": "Si2–F4", "group": "F", "length_ang": 1.606, "bond_order": 0.64, "charge": -0.58, "hydrogen_bonds_accepted": 0, "angle_from_the_leaving_atom": 119}]}, {"point": "held point 1", "what": "No lower saddle was found for this part, in which Si2–O9 forms. In its place this is the structure relaxed with Si2–O9 held apart, from which DFT falls to the bonded side when it's let go.", "force_left_on_that_bond_eV_per_ang": 0.12, "free_energy_at_25_C_kJ_per_mol": {"ωB97M-V": 41.1, "PBE0-D3(BJ)": 43.8, "r²SCAN-D4": 37.4, "LC-ωPBE-D3(BJ)": 45.7, "CCSD(T)": 45.8, "ωB97M-V in C-PCM": 44.5}, "energy_without_thermal_terms_by_ωB97M-V_kJ_per_mol": -21.3, "centre": "Si2", "centre's_charge": 1.68, "centre's_neighbours": [{"atoms": "Si2–Si5", "group": "SiH₃, which leaves", "length_ang": 2.335, "bond_order": 0.93, "charge": 0.36}, {"atoms": "Si2–F1", "group": "F", "length_ang": 1.604, "bond_order": 0.65, "charge": -0.57, "hydrogen_bonds_accepted": 0, "angle_from_the_leaving_atom": 115}, {"atoms": "Si2–F3", "group": "F", "length_ang": 1.607, "bond_order": 0.64, "charge": -0.58, "hydrogen_bonds_accepted": 0, "angle_from_the_leaving_atom": 112}, {"atoms": "Si2–F4", "group": "F", "length_ang": 1.602, "bond_order": 0.65, "charge": -0.57, "hydrogen_bonds_accepted": 0, "angle_from_the_leaving_atom": 115}, {"atoms": "Si2–O9", "group": "OH₂", "length_ang": 3.366, "bond_order": 0, "charge": -0.85, "hydrogen_bonds_accepted": 0, "angle_from_the_leaving_atom": 66}]}, {"point": "intermediate 1", "what": "an adduct", "molecules": "Si₂H₅OF₃ + OH⁻ + 2 H₂O", "free_energy_at_25_C_kJ_per_mol": {"ωB97M-V": 17.0, "PBE0-D3(BJ)": 13.3, "r²SCAN-D4": 4.4, "LC-ωPBE-D3(BJ)": 16.5, "CCSD(T)": 26.8, "ωB97M-V in C-PCM": 11.8}, "energy_without_thermal_terms_by_ωB97M-V_kJ_per_mol": -46.8, "centre": "Si2", "centre's_charge": 1.65, "centre's_neighbours": [{"atoms": "Si2–Si5", "group": "SiH₃, which leaves", "length_ang": 2.346, "bond_order": 0.9, "charge": 0.29}, {"atoms": "Si2–F1", "group": "F", "length_ang": 1.639, "bond_order": 0.59, "charge": -0.6, "hydrogen_bonds_accepted": 0, "angle_from_the_leaving_atom": 125}, {"atoms": "Si2–F3", "group": "F", "length_ang": 1.7, "bond_order": 0.51, "charge": -0.64, "hydrogen_bonds_accepted": 0, "angle_from_the_leaving_atom": 90}, {"atoms": "Si2–F4", "group": "F", "length_ang": 1.64, "bond_order": 0.59, "charge": -0.6, "hydrogen_bonds_accepted": 0, "angle_from_the_leaving_atom": 123}, {"atoms": "Si2–O6", "group": "OH₂", "length_ang": 1.856, "bond_order": 0.45, "charge": -0.76, "hydrogen_bonds_accepted": 0, "angle_from_the_leaving_atom": 92}]}, {"point": "saddle 1", "what": "Between the two ends of its descents, H13 moves from O6 to O7 and H19 moves from O7 to O9.", "unstable_mode_per_cm": "260i", "that_mode_mostly_changes": ["O9–H19", "O7–H19"], "free_energy_at_25_C_kJ_per_mol": {"ωB97M-V": 16.2, "PBE0-D3(BJ)": 11.7, "r²SCAN-D4": 2.1, "LC-ωPBE-D3(BJ)": 15.0, "CCSD(T)": 26.5, "ωB97M-V in C-PCM": 10.4}, "energy_without_thermal_terms_by_ωB97M-V_kJ_per_mol": -46.4, "note": "By ωB97M-V, with the thermal terms, it lies under a neighbouring minimum, and so is no barrier from that side.", "centre": "Si2", "centre's_charge": 1.65, "centre's_neighbours": [{"atoms": "Si2–Si5", "group": "SiH₃, which leaves", "length_ang": 2.347, "bond_order": 0.9, "charge": 0.29}, {"atoms": "Si2–F1", "group": "F", "length_ang": 1.64, "bond_order": 0.59, "charge": -0.6, "hydrogen_bonds_accepted": 0, "angle_from_the_leaving_atom": 125}, {"atoms": "Si2–F3", "group": "F", "length_ang": 1.702, "bond_order": 0.51, "charge": -0.64, "hydrogen_bonds_accepted": 0, "angle_from_the_leaving_atom": 90}, {"atoms": "Si2–F4", "group": "F", "length_ang": 1.641, "bond_order": 0.59, "charge": -0.6, "hydrogen_bonds_accepted": 0, "angle_from_the_leaving_atom": 123}, {"atoms": "Si2–O6", "group": "OH₂", "length_ang": 1.848, "bond_order": 0.45, "charge": -0.76, "hydrogen_bonds_accepted": 0, "angle_from_the_leaving_atom": 92}], "other_changing_bonds": [{"atoms": "O6–H13", "length_ang": 1.056, "bond_order": 0.6}, {"atoms": "O7–H13", "length_ang": 1.457, "bond_order": 0.24}, {"atoms": "O7–H19", "length_ang": 1.105, "bond_order": 0.55}, {"atoms": "O9–H19", "length_ang": 1.362, "bond_order": 0.32}]}, {"point": "intermediate 2", "what": "an adduct", "molecules": "Si₂H₄OF₃⁻ + 3 H₂O", "free_energy_at_25_C_kJ_per_mol": {"ωB97M-V": -72.7, "PBE0-D3(BJ)": -64.6, "r²SCAN-D4": -68.3, "LC-ωPBE-D3(BJ)": -69.8, "CCSD(T)": -65.8, "ωB97M-V in C-PCM": -75.1}, "energy_without_thermal_terms_by_ωB97M-V_kJ_per_mol": -146.0, "centre": "Si2", "centre's_charge": 1.65, "centre's_neighbours": [{"atoms": "Si2–Si5", "group": "SiH₃, which leaves", "length_ang": 2.348, "bond_order": 0.88, "charge": 0.25}, {"atoms": "Si2–F1", "group": "F", "length_ang": 1.717, "bond_order": 0.48, "charge": -0.66, "hydrogen_bonds_accepted": 0, "angle_from_the_leaving_atom": 89}, {"atoms": "Si2–F3", "group": "F", "length_ang": 1.754, "bond_order": 0.45, "charge": -0.64, "hydrogen_bonds_accepted": 1, "angle_from_the_leaving_atom": 92}, {"atoms": "Si2–F4", "group": "F", "length_ang": 1.649, "bond_order": 0.59, "charge": -0.61, "hydrogen_bonds_accepted": 0, "angle_from_the_leaving_atom": 120}, {"atoms": "Si2–O6", "group": "OH", "length_ang": 1.684, "bond_order": 0.69, "charge": -0.88, "hydrogen_bonds_accepted": 1, "angle_from_the_leaving_atom": 124}]}, {"point": "saddle 2", "what": "Between the two ends of its descents, Si2–Si5 breaks.", "unstable_mode_per_cm": "133i", "that_mode_mostly_changes": ["Si2–Si5"], "free_energy_at_25_C_kJ_per_mol": {"ωB97M-V": -0.3, "PBE0-D3(BJ)": 7.0, "r²SCAN-D4": 0.0, "LC-ωPBE-D3(BJ)": 21.8, "CCSD(T)": 10.2, "ωB97M-V in C-PCM": -7.5}, "energy_without_thermal_terms_by_ωB97M-V_kJ_per_mol": -66.4, "centre": "Si2", "centre's_charge": 2.04, "centre's_neighbours": [{"atoms": "Si2–Si5", "group": "SiH₃, which leaves", "length_ang": 3.306, "bond_order": 0.17, "charge": -0.27}, {"atoms": "Si2–F1", "group": "F", "length_ang": 1.598, "bond_order": 0.63, "charge": -0.57, "hydrogen_bonds_accepted": 0, "angle_from_the_leaving_atom": 81}, {"atoms": "Si2–F3", "group": "F", "length_ang": 1.599, "bond_order": 0.63, "charge": -0.57, "hydrogen_bonds_accepted": 0, "angle_from_the_leaving_atom": 69}, {"atoms": "Si2–F4", "group": "F", "length_ang": 1.616, "bond_order": 0.61, "charge": -0.6, "hydrogen_bonds_accepted": 0, "angle_from_the_leaving_atom": 169}, {"atoms": "Si2–O6", "group": "OH", "length_ang": 1.589, "bond_order": 0.86, "charge": -0.93, "hydrogen_bonds_accepted": 0, "angle_from_the_leaving_atom": 86}]}, {"point": "intermediate 3", "what": "an intermediate with the bond broken and a new group on the centre", "molecules": "SiHOF₃ + SiH₃⁻ + 3 H₂O", "free_energy_at_25_C_kJ_per_mol": {"ωB97M-V": -17.3, "PBE0-D3(BJ)": -15.1, "r²SCAN-D4": -22.8, "LC-ωPBE-D3(BJ)": 3.2, "CCSD(T)": -11.6, "ωB97M-V in C-PCM": -24.6}, "energy_without_thermal_terms_by_ωB97M-V_kJ_per_mol": -76.9, "centre": "Si2", "centre's_charge": 2.12, "centre's_neighbours": [{"atoms": "Si2–Si5", "group": "SiH₃, which leaves", "length_ang": 4.25, "bond_order": 0, "charge": -0.29}, {"atoms": "Si2–F1", "group": "F", "length_ang": 1.592, "bond_order": 0.65, "charge": -0.57, "hydrogen_bonds_accepted": 0, "angle_from_the_leaving_atom": 59}, {"atoms": "Si2–F3", "group": "F", "length_ang": 1.591, "bond_order": 0.65, "charge": -0.57, "hydrogen_bonds_accepted": 0, "angle_from_the_leaving_atom": 164}, {"atoms": "Si2–F4", "group": "F", "length_ang": 1.595, "bond_order": 0.64, "charge": -0.57, "hydrogen_bonds_accepted": 0, "angle_from_the_leaving_atom": 76}, {"atoms": "Si2–O6", "group": "OH", "length_ang": 1.576, "bond_order": 0.89, "charge": -0.95, "hydrogen_bonds_accepted": 0, "angle_from_the_leaving_atom": 83}]}, {"point": "saddle 3", "what": "Between the two ends of its descents, H13 moves from O6 to O9 and H19 moves from O9 to Si5.", "unstable_mode_per_cm": "262i", "that_mode_mostly_changes": ["O9–H13", "O6–H13"], "free_energy_at_25_C_kJ_per_mol": {"ωB97M-V": -12.9, "PBE0-D3(BJ)": -10.9, "r²SCAN-D4": -19.8, "LC-ωPBE-D3(BJ)": 7.6, "CCSD(T)": -7.0, "ωB97M-V in C-PCM": -22.0}, "energy_without_thermal_terms_by_ωB97M-V_kJ_per_mol": -67.4, "centre": "Si2", "centre's_charge": 2.1, "centre's_neighbours": [{"atoms": "Si2–Si5", "group": "SiH₃, which leaves", "length_ang": 4.199, "bond_order": 0, "charge": -0.29}, {"atoms": "Si2–F1", "group": "F", "length_ang": 1.595, "bond_order": 0.65, "charge": -0.58, "hydrogen_bonds_accepted": 0, "angle_from_the_leaving_atom": 166}, {"atoms": "Si2–F3", "group": "F", "length_ang": 1.595, "bond_order": 0.64, "charge": -0.58, "hydrogen_bonds_accepted": 0, "angle_from_the_leaving_atom": 64}, {"atoms": "Si2–F4", "group": "F", "length_ang": 1.595, "bond_order": 0.64, "charge": -0.58, "hydrogen_bonds_accepted": 0, "angle_from_the_leaving_atom": 73}, {"atoms": "Si2–O6", "group": "OH", "length_ang": 1.573, "bond_order": 0.91, "charge": -0.97, "hydrogen_bonds_accepted": 1, "angle_from_the_leaving_atom": 81}], "other_changing_bonds": [{"atoms": "O6–H13", "length_ang": 1.135, "bond_order": 0.49}, {"atoms": "O9–H13", "length_ang": 1.293, "bond_order": 0.34}, {"atoms": "O9–H19", "length_ang": 1.027, "bond_order": 0.67}], "other_imaginary_modes_counted_as_real_per_cm": ["16i"]}, {"point": "the products' complex", "molecules": "SiH₂O₂F₃⁻ + SiH₄ + 2 H₂O", "free_energy_at_25_C_kJ_per_mol": {"ωB97M-V": -185.9, "PBE0-D3(BJ)": -158.6, "r²SCAN-D4": -175.5, "LC-ωPBE-D3(BJ)": -171.8, "CCSD(T)": -181.4, "ωB97M-V in C-PCM": -188.7}, "energy_without_thermal_terms_by_ωB97M-V_kJ_per_mol": -254.4, "centre": "Si2", "centre's_charge": 2.0, "centre's_neighbours": [{"atoms": "Si2–Si5", "group": "SiH₄, which leaves", "length_ang": 4.461, "bond_order": 0, "charge": 0.57}, {"atoms": "Si2–F1", "group": "F", "length_ang": 1.69, "bond_order": 0.51, "charge": -0.66, "hydrogen_bonds_accepted": 0}, {"atoms": "Si2–F3", "group": "F", "length_ang": 1.644, "bond_order": 0.59, "charge": -0.61, "hydrogen_bonds_accepted": 0}, {"atoms": "Si2–F4", "group": "F", "length_ang": 1.717, "bond_order": 0.5, "charge": -0.66, "hydrogen_bonds_accepted": 0}, {"atoms": "Si2–O6", "group": "OH", "length_ang": 1.678, "bond_order": 0.68, "charge": -0.89, "hydrogen_bonds_accepted": 1}, {"atoms": "Si2–O9", "group": "OH", "length_ang": 1.675, "bond_order": 0.69, "charge": -0.89, "hydrogen_bonds_accepted": 1}]}], "barrier": {"at_25_C_kJ_per_mol": {"ωB97M-V": 72.4, "PBE0-D3(BJ)": 71.6, "r²SCAN-D4": 68.3, "LC-ωPBE-D3(BJ)": 91.6, "CCSD(T)": 76.0, "ωB97M-V in C-PCM": 67.6}, "range_over_the_methods_kJ_per_mol": 24.0, "that_range_as_percent_of_ωB97M-V's_barrier": 33, "by_ωB97M-V_it_runs": "from intermediate 2 to saddle 2", "its_parts_by_ωB97M-V_kJ_per_mol": {"energy_in_a_vacuum": 58.8, "the_continuum": 20.8, "zero_point_energy": -7.4, "thermal_enthalpy": -1.2, "minus_T_times_entropy": 1.5}, "the_same_rise_by_the_structures'_B3LYP-D4_kJ_per_mol": 88.7}, "rates": [{"celsius": 25, "barrier_by_ωB97M-V_kJ_per_mol": 72.4, "log10_of_the_rate_per_second_with_1_mol_per_L_of_etchant": {"ωB97M-V": 0.1, "PBE0-D3(BJ)": 0.2, "r²SCAN-D4": 0.8, "LC-ωPBE-D3(BJ)": -3.2, "CCSD(T)": -0.5, "ωB97M-V in C-PCM": 1.0}}, {"celsius": 80, "barrier_by_ωB97M-V_kJ_per_mol": 72.5, "log10_of_the_rate_per_second_with_1_mol_per_L_of_etchant": {"ωB97M-V": 2.1, "PBE0-D3(BJ)": 2.3, "r²SCAN-D4": 2.7, "LC-ωPBE-D3(BJ)": -0.7, "CCSD(T)": 1.6, "ωB97M-V in C-PCM": 2.9}}], "another_path": {"mechanism": "associative: the centre takes a new group, and the bond breaks afterwards", "points": ["the reactants' complex", "held point 1", "intermediate 1", "saddle 1", "intermediate 2", {"point": "saddle 4", "what": "Between the two ends of its descents, Si2–Si5 breaks and H13 moves from O6 to Si5.", "unstable_mode_per_cm": "163i", "that_mode_mostly_changes": ["Si2–Si5", "Si5–H13"], "free_energy_at_25_C_kJ_per_mol": {"ωB97M-V": 3.2, "PBE0-D3(BJ)": 12.1, "r²SCAN-D4": 7.0, "LC-ωPBE-D3(BJ)": 25.6, "CCSD(T)": 9.2, "ωB97M-V in C-PCM": -1.7}, "energy_without_thermal_terms_by_ωB97M-V_kJ_per_mol": -57.6, "centre": "Si2", "centre's_charge": 2.05, "centre's_neighbours": [{"atoms": "Si2–Si5", "group": "SiH₃, which leaves", "length_ang": 3.274, "bond_order": 0.18, "charge": -0.27}, {"atoms": "Si2–F1", "group": "F", "length_ang": 1.592, "bond_order": 0.65, "charge": -0.57, "hydrogen_bonds_accepted": 0, "angle_from_the_leaving_atom": 81}, {"atoms": "Si2–F3", "group": "F", "length_ang": 1.594, "bond_order": 0.64, "charge": -0.56, "hydrogen_bonds_accepted": 0, "angle_from_the_leaving_atom": 74}, {"atoms": "Si2–F4", "group": "F", "length_ang": 1.605, "bond_order": 0.63, "charge": -0.59, "hydrogen_bonds_accepted": 0, "angle_from_the_leaving_atom": 176}, {"atoms": "Si2–O6", "group": "OH", "length_ang": 1.616, "bond_order": 0.79, "charge": -0.89, "hydrogen_bonds_accepted": 1, "angle_from_the_leaving_atom": 79}], "other_changing_bonds": [{"atoms": "Si5–H13", "length_ang": 2.655, "bond_order": 0.06}]}, "the products' complex"], "barrier_at_25_C_kJ_per_mol": {"ωB97M-V": 75.9, "PBE0-D3(BJ)": 76.7, "r²SCAN-D4": 75.4, "LC-ωPBE-D3(BJ)": 95.4, "CCSD(T)": 75.0, "ωB97M-V in C-PCM": 73.4}}, "net_reaction": {"about": "That bond's reaction with the neutral reagent, between separate molecules in the continuum with no explicit water, each at 1 mol/L but for water, which is pure. Against eight measured equilibria, ωB97M-V's net reactions are 28 kJ/mol (109%) too favourable for the four in which HF replaces a borate's OH, and 6 (47%) off on average for the rest.", "smiles": "F[Si](F)(F)[SiH3] + O >> O[Si](F)(F)F + [SiH4]", "free_energy_at_25_C_kJ_per_mol": {"ωB97M-V": -119.7, "PBE0-D3(BJ)": -102.6, "r²SCAN-D4": -118.1, "LC-ωPBE-D3(BJ)": -106.5, "CCSD(T)": -119.0, "ωB97M-V in C-PCM": -124.4}, "energy_without_thermal_terms_by_ωB97M-V_kJ_per_mol": -105.2}, "other_saddles_or_held_points": {"about": "These are the structures' own B3LYP-D4 energies, with no thermal terms, above the reactants' complex. None is on the paths above.", "list": [{"between": ["intermediate 2", "an adduct"], "is_a_saddle": true, "energy_kJ_per_mol": -79.1, "changing_bonds_ang": ["Si–O 2.92"]}, {"between": ["intermediate 3", "an intermediate with the bond broken and a new group on the centre"], "is_a_saddle": true, "energy_kJ_per_mol": -28.2, "changing_bonds_ang": ["Si–O 3.20"]}, {"between": ["an intermediate with the bond broken and a new group on the centre", "an intermediate with the bond broken and a new group on the centre"], "is_a_saddle": true, "energy_kJ_per_mol": -25.7, "changing_bonds_ang": ["O–H 1.13", "O–H 1.29"]}, {"between": ["the products' complex", "an adduct"], "is_a_saddle": true, "energy_kJ_per_mol": -7.6, "changing_bonds_ang": ["Si–Si 3.22", "Si–H 2.40"]}, {"between": ["an intermediate with the bond broken and a new group on the centre", "an adduct"], "is_a_saddle": true, "energy_kJ_per_mol": -4.5, "changing_bonds_ang": ["Si–Si 3.37"]}, {"between": ["intermediate 2", "an intermediate with the bond broken and a new group on the centre"], "is_a_saddle": true, "energy_kJ_per_mol": 3.6, "changing_bonds_ang": ["Si–Si 3.16", "Si–O 1.86"]}, {"between": ["intermediate 2", "an intermediate with the bond broken and a new group on the centre"], "is_a_saddle": true, "energy_kJ_per_mol": 3.9, "changing_bonds_ang": ["Si–Si 3.54", "O–H 1.42", "O–H 1.07"]}]}, "starts_in_the_search": 7293, "series": ["Si–SiH₃, with F or SiH₃ on the centre, in which what changes is the number of SiH₃ groups on the centre", "Si–SiH₃, with H or F on the centre, in which what changes is the number of F groups on the centre", "Si–SiH₃, with OH or F on the centre, in which what changes is the number of F groups on the centre", "MF₃–M′H₃, in which what changes is the elements M and M′", "SiF₃ bound to a larger piece of Si or SiGe, in which what changes is the group that leaves", "SiF₃ bound to a substituted Si, in which what changes is the group that leaves", "SiF₃ bound to a dopant, in which what changes is the group that leaves", "SiF₃–SiH₃ with each etchant"], "structures_ang": {"the separate cluster": ["F 1.771 1.424 -0.032", "Si 0.214 1.066 0.100", "F -0.516 1.972 -1.004", "F -0.239 1.682 1.509", "Si -0.243 -1.211 -0.113", "H 0.232 -1.633 -1.451", "H 0.488 -1.914 0.967", "H -1.707 -1.386 0.023"], "the reactants' complex": ["F 0.432 1.158 -3.918", "Si 0.743 0.686 -2.396", "F 2.176 -0.017 -2.587", "F 0.999 2.103 -1.685", "Si -1.051 -0.623 -1.699", "O -0.119 2.008 1.535", "O 0.112 -1.643 1.729", "O -1.379 0.076 2.812", "O 1.361 -0.007 0.051", "H -1.602 -0.059 -0.449", "H -0.560 -2.004 -1.496", "H -2.082 -0.607 -2.766", "H 0.486 1.491 0.971", "H -0.533 -0.952 2.205", "H 0.677 -2.000 2.430", "H -0.644 1.294 2.026", "H -2.284 -0.048 2.491", "H 2.314 -0.177 0.071", "H 0.953 -0.680 0.675"], "held point 1": ["F 1.099 1.480 -1.937", "Si 1.237 1.749 -0.363", "F 2.541 2.680 -0.236", "F 1.696 0.352 0.274", "Si -0.639 2.724 0.628", "O 0.712 -2.833 0.339", "O -0.913 -1.425 1.730", "O 0.083 -1.877 -1.954", "O -1.575 -0.083 -0.617", "H -1.155 1.820 1.677", "H -1.640 3.004 -0.422", "H -0.174 3.995 1.238", "H 0.525 -3.780 0.407", "H -0.369 -0.881 2.318", "H -0.243 -2.023 1.212", "H 0.368 -2.299 -1.052", "H 0.885 -1.472 -2.313", "H -1.019 -0.649 -1.202", "H -1.419 -0.482 0.271"], "intermediate 1": ["F 0.937 -0.257 2.631", "Si -0.494 -0.090 1.850", "F -1.342 -0.410 3.289", "F -1.006 -1.499 1.185", "Si -1.671 1.925 1.602", "O 0.516 0.246 0.330", "O -0.618 0.279 -1.957", "O 2.169 -1.505 -0.511", "O 1.058 -1.422 -2.770", "H -1.288 2.838 2.714", "H -1.405 2.624 0.318", "H -3.133 1.674 1.707", "H 0.004 0.359 -0.558", "H -0.487 1.093 -2.466", "H 1.251 -0.440 0.088", "H 3.080 -1.193 -0.617", "H 1.748 -1.524 -1.481", "H 0.633 -2.264 -2.989", "H 0.046 -0.434 -2.364"], "saddle 1": ["F 0.964 -0.210 2.644", "Si -0.467 -0.077 1.853", "F -1.316 -0.386 3.295", "F -0.954 -1.509 1.215", "Si -1.679 1.913 1.579", "O 0.531 0.250 0.332", "O -0.605 0.278 -1.900", "O 2.193 -1.537 -0.529", "O 0.983 -1.386 -2.781", "H -1.357 2.828 2.708", "H -1.393 2.628 0.308", "H -3.138 1.626 1.636", "H 0.008 0.349 -0.580", "H -0.481 1.104 -2.390", "H 1.261 -0.426 0.103", "H 3.104 -1.237 -0.661", "H 1.754 -1.538 -1.467", "H 0.519 -2.203 -3.013", "H 0.073 -0.468 -2.352"], "intermediate 2": ["F -0.441 1.793 2.002", "Si -0.491 0.096 1.745", "F -0.536 -1.644 1.520", "F -1.007 -0.129 3.295", "Si -2.045 0.444 0.020", "O 1.180 0.097 1.537", "O 2.038 1.522 -0.658", "O 0.913 -0.295 -2.392", "O 0.555 -2.619 -0.882", "H -1.537 1.458 -0.946", "H -2.401 -0.774 -0.757", "H -3.313 0.993 0.584", "H 1.557 -0.782 1.376", "H 1.759 1.096 0.187", "H 1.603 2.389 -0.658", "H 1.284 0.413 -1.809", "H 0.076 0.065 -2.721", "H 0.657 -1.788 -1.401", "H 0.150 -2.334 -0.041"], "saddle 2": ["F -0.018 1.489 2.409", "Si -0.043 -0.108 2.479", "F -1.525 -0.652 2.737", "F 0.603 -0.323 3.944", "Si -1.942 0.297 -0.197", "O 0.932 -0.941 1.540", "O 0.950 1.951 -0.675", "O 1.824 -0.002 -2.387", "O 0.676 -1.920 -0.847", "H -3.321 0.638 0.351", "H -2.166 0.789 -1.626", "H -2.191 -1.184 -0.478", "H 0.766 -1.256 0.591", "H 1.556 2.037 0.077", "H 0.154 1.483 -0.306", "H 1.546 0.764 -1.822", "H 1.403 0.152 -3.246", "H 1.067 -1.266 -1.485", "H -0.272 -1.946 -1.058"], "intermediate 3": ["F -0.620 -1.996 2.193", "Si 0.474 -0.849 2.334", "F 1.144 -1.076 3.760", "F 1.603 -1.204 1.266", "Si -1.667 -1.386 -1.297", "O -0.087 0.621 2.235", "O 1.200 2.598 -1.175", "O 1.482 -0.092 -1.613", "O -1.022 1.630 0.126", "H -1.147 -2.804 -1.096", "H -2.927 -1.517 -0.450", "H -2.318 -1.600 -2.659", "H -0.477 1.054 1.369", "H -0.263 2.090 -0.316", "H 1.430 1.653 -1.358", "H 0.530 -0.349 -1.480", "H -1.158 0.807 -0.422", "H 1.885 2.912 -0.565", "H 1.936 -0.493 -0.855"], "saddle 3": ["F -0.926 2.916 2.213", "Si -0.485 1.432 1.828", "F -1.852 0.617 1.705", "F 0.231 0.853 3.130", "Si -0.140 -2.722 1.320", "O 0.406 1.427 0.532", "O -0.524 2.148 -2.017", "O 0.581 -0.191 -2.970", "O 1.516 -0.506 -0.429", "H -1.612 -2.956 0.988", "H 0.247 -4.188 1.505", "H -0.335 -2.395 2.800", "H 0.944 0.528 0.097", "H -0.210 2.026 -1.094", "H -0.082 2.952 -2.330", "H 0.133 0.660 -2.739", "H -0.136 -0.795 -3.217", "H 1.196 -0.521 -1.372", "H 1.047 -1.284 0.049"], "the products' complex": ["F 2.615 -0.895 0.005", "Si 1.923 0.581 -0.441", "F 3.397 1.113 -0.937", "F 1.254 2.090 -0.913", "Si -2.487 1.050 0.040", "O 0.947 -0.232 -1.538", "O -0.524 -2.320 -0.485", "O -0.090 -1.333 2.129", "O 1.466 0.830 1.151", "H -2.956 -0.230 0.622", "H -1.488 1.673 0.940", "H -3.643 1.968 -0.120", "H 0.338 0.346 -2.022", "H -0.051 -3.148 -0.656", "H 0.468 -0.567 1.880", "H 0.972 1.652 1.288", "H -0.288 -1.757 1.266", "H 0.020 -1.623 -0.921", "H -1.875 0.801 -1.287"], "saddle 4": ["F -0.063 1.455 1.175", "Si -0.381 0.044 1.839", "F -1.758 0.120 2.638", "F 0.696 -0.008 3.027", "Si -2.749 0.096 -0.420", "O -0.056 -1.314 1.026", "O 0.336 0.413 -2.025", "O 2.663 0.865 -0.617", "O 2.802 -1.677 0.527", "H -3.372 1.380 0.100", "H -3.119 0.251 -1.888", "H -3.847 -0.872 -0.014", "H -0.658 -1.395 0.252", "H 0.072 1.149 -2.600", "H -0.448 0.259 -1.449", "H 1.834 0.753 -1.144", "H 3.354 1.042 -1.273", "H 2.841 -0.781 0.118", "H 1.855 -1.780 0.728"]}, "run_times": ["search by a learned potential (OrbMol-v2) plus a model of solvation, 2 runs (11 to 19 atoms): 298 to 1,191 s each on 16 vCPUs (AMD EPYC).", "convergence of saddles, with the descents to their ends, by B3LYP-D4 in C-PCM water, in PySCF, 15 runs (19 atoms): 158 to 1,461 s each on 8 vCPUs (AMD EPYC, Intel Xeon).", "relaxation of the lowest candidates by B3LYP-D4 in C-PCM water, in PySCF, 5 runs (19 atoms): 199 to 373 s each on 8 vCPUs (AMD EPYC, Intel Xeon).", "vibrations by B3LYP-D4 in C-PCM water, in PySCF, 10 runs (19 atoms): 207 to 410 s each on 16 vCPUs (AMD EPYC, Intel Xeon).", "search by a learned potential (OrbMol-v2) plus a model of solvation, 4 runs (3 to 8 atoms): 10 to 93 s each on 4 vCPUs (AMD EPYC).", "relaxation of the lowest candidates by B3LYP-D4 in C-PCM water, in PySCF, 5 runs (3 to 11 atoms): 15 to 108 s each on 4 vCPUs (AMD EPYC).", "vibrations by B3LYP-D4 in C-PCM water, in PySCF, 5 runs (3 to 11 atoms): 7 to 101 s each on 4 vCPUs (AMD EPYC, Intel Xeon).", "def2-TZVPD single points in PySCF, in four functionals in SMD water, and in ωB97M-V also in C-PCM and a vacuum, 15 runs (3 to 19 atoms): 18 to 494 s each on 4 vCPUs (AMD EPYC, Intel Xeon)."]}